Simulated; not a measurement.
{"formula": "C14H15NO5", "space_group": "P1", "property": "Bader charges", "method": {"name": "r²SCAN+rVV10, with Bader's analysis of the density", "program": "our DFT code", "known_error": "In our tests on over 100 crystals, our DFT code's and VASP's mean charges of an element differed by 0.01 e in the median, and by about 0.3 e at most, in perchlorates, where our DFT code's match a calculation with all the electrons."}, "notes": ["Sites are numbered by element in the order of the structure's list, and are given only where an element's atoms differ by 0.05 e or more.", "A Bader charge is not an oxidation state: in a salt it's usually smaller, and in an alloy it also counts how the atoms share the space.", "Our own script averages the atoms' charges, and gives any maximum of the density on a bond between two like atoms of a non-metal or metalloid to those atoms.", "The remaining notes are on the crystal's structure and ground state.", "In a crystal of molecules, the gap in r²SCAN+rVV10 was typically 35 to 45% narrower than by G₀W₀ in our tests."], "values": {"mean_charges_e": {"C": 0.35, "H": 0.16, "O": -1.24, "N": -1.12}, "charges_of_unlike_sites_e": {"C1": 1.48, "C2": -0.01, "C3": 0.57, "C4": -0.02, "C5": 0.28, "C6": 0.04, "C7": -0.02, "C8": 0.3, "C9": 1.77, "C10": -0.03, "C11": 0.5, "C12": 0.03, "C13": 0.0, "C14": -0.04, "H1": 0.07, "H2": 0.11, "H3": 0.07, "H4": 0.09, "H5": 0.05, "H6": 0.1, "H7": 0.09, "H8": 0.53, "H9": 0.06, "H10": 0.05, "H11": 0.04, "H12": 0.48, "H13": 0.02, "H14": 0.05, "H15": 0.65, "O1": -1.24, "O2": -1.23, "O3": -1.27, "O4": -1.28, "O5": -1.16}, "mean_basin_volumes_Å3": {"C": 8.8, "H": 5.4, "O": 16.7, "N": 10.1}}, "structure": {"cell": {"a": 5.208, "b": 5.815, "c": 10.279, "alpha": 88, "beta": 76.31, "gamma": 80.93}, "sites": [["C", "1a", 0, 0, 0], ["C", "1a", 0.0086, 0.8407, 0.8957], ["C", "1a", 0.2326, 0.7085, 0.2673], ["C", "1a", 0.247, 0.5404, 0.1702], ["C", "1a", 0.3853, 0.0603, 0.344], ["C", "1a", 0.4163, 0.8661, 0.2474], ["C", "1a", 0.4448, 0.5284, 0.054], ["C", "1a", 0.4644, 0.1697, 0.5626], ["C", "1a", 0.5679, 0.3973, 0.5119], ["C", "1a", 0.5938, 0.071, 0.675], ["C", "1a", 0.617, 0.8457, 0.1296], ["C", "1a", 0.6347, 0.6805, 0.0302], ["C", "1a", 0.8363, 0.6836, 0.9083], ["C", "1a", 0.8546, 0.5194, 0.7973], ["H", "1a", 0.0064, 0.5558, 0.7093], ["H", "1a", 0.1007, 0.4226, 0.1854], ["H", "1a", 0.1647, 0.8472, 0.8056], ["H", "1a", 0.1751, 0.1135, 0.3924], ["H", "1a", 0.2468, 0.2031, 0.5969], ["H", "1a", 0.4497, 0.3991, 0.9799], ["H", "1a", 0.4659, 0.2096, 0.2931], ["H", "1a", 0.4895, 0.8307, 0.4948], ["H", "1a", 0.5137, 0.1769, 0.765], ["H", "1a", 0.5541, 0.8942, 0.6988], ["H", "1a", 0.6625, 0.531, 0.77], ["H", "1a", 0.7325, 0.9714, 0.4124], ["H", "1a", 0.8105, 0.0652, 0.6451], ["H", "1a", 0.907, 0.3403, 0.8293], ["H", "1a", 0.9362, 0.5897, 0.3919], ["O", "1a", 0.0402, 0.7263, 0.3812], ["O", "1a", 0.1511, 0.1399, 0.9985], ["O", "1a", 0.441, 0.5804, 0.5702], ["O", "1a", 0.7795, 0.3769, 0.4203], ["O", "1a", 0.7948, 0.9981, 0.1145], ["N", "1a", 0.5295, 0.9944, 0.453]], "relaxed_in": "r²SCAN+rVV10", "starting_structure": "a measured one from the Crystallography Open Database"}, "ground_state": {"method": "r²SCAN+rVV10", "program": "our DFT code", "energy_above_hull_meV_per_atom": 164, "magnetic_order": "none"}, "run_times": {"this_property": ["Our DFT code, r²SCAN+rVV10 single point with Bader charges (35 atoms, 140 k-points): 26 s on 16 vCPUs (AMD EPYC)."]}}